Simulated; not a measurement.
{"formula": "YPt5", "space_group": "Cmmm", "property": "electric field gradients and quadrupole couplings", "method": {"name": "r²SCAN", "program": "dft", "known_error": "These runs use's own PAW data, which differ from the ground state's."}, "notes": ["The gradients are for atoms at rest. Vzz is the tensor's principal value of largest size. A site's number counts its element's sites in the structure's order.", "Spin–orbit coupling is left out, which can move the gradients at and beside Pt. In our tests it moved some heavy elements' by next to nothing, and Bi's in Bi₂Se₃ by over half."], "caution": "Some of these results are doubtful; see the notes after them.", "values": {"sites": {"Y": {"Vzz_1e21_V_per_m2": 1.77, "asymmetry": 0.05}, "Pt1": {"Vzz_1e21_V_per_m2": -15.4, "asymmetry": 0.43, "Vzz_axis": "along b"}, "Pt2": {"Vzz_1e21_V_per_m2": -3.08, "asymmetry": 0.15, "Vzz_axis": "along c"}, "Pt3": {"Vzz_1e21_V_per_m2": 3.99, "asymmetry": 0.48, "Vzz_axis": "along b"}}}, "structure": {"cell": {"a": 4.033, "b": 12.311, "c": 4.016}, "sites": [["Y", "2a", 0, 0, 0], ["Pt", "2c", 0.5, 0, 0.5], ["Pt", "4i", 0, 0.3345, 0], ["Pt", "4j", 0, 0.173, 0.5]], "relaxed_in": "r²SCAN", "starting_structure": "a calculated one from the Alexandria database"}, "ground_state": {"method": "r²SCAN", "program": "dft", "energy_above_hull_meV_per_atom": 65, "magnetic_order": "none"}, "notes_on_the_results": {"notes": ["By Löwdin's projections in the DFT code, Pt1's d orbitals hold 9.00 electrons, and dxy + dx²−y² − (dxz + dyz)/2 − dz² is +0.06, with z along the axis of Vzz; Pt2's d orbitals hold 9.01 electrons, and dxy + dx²−y² − (dxz + dyz)/2 − dz² is +0.07, with z along the axis of Vzz; Pt3's d orbitals hold 9.00 electrons, and dxy + dx²−y² − (dxz + dyz)/2 − dz² is −0.01, with z along the axis of Vzz. These counts move charge from anions to cations, so they compare only between sites with like neighbours, and to about 0.03 electron. A positive imbalance makes Vzz more positive, but uneven p orbitals, which aren't counted, often outweigh it.", "The gradient at Pt1, Pt2 and Pt3 is what is left of large parts that cancel.", "At Y, a coarser mesh of k-points may change the gradient by up to a quarter, or by 0.04 × 10²¹ V/m² where it is small.", "We haven't compared a gradient at Pt1, Pt2 and Pt3 with measurement, so the known error doesn't cover it.", "The remaining notes are on the crystal's structure and ground state.", "The crystal lies 65 meV per atom above another structure of this formula, one built by analogy with a form of CePt₅, in space group P6/mmm."]}, "run_times": {"this_property": ["r²SCAN single point with electric field gradients (6 atoms, 4,200 k-points): 2.6 min on 4 vCPUs (Intel Xeon).", "r²SCAN single point with electric field gradients on a coarser k-mesh as a check (6 atoms, 1,920 k-points): 53 s on 4 vCPUs (Intel Xeon).", "r²SCAN single point (6 atoms, 864 k-points): 13 s on 4 vCPUs (AMD EPYC).", "Together these used 15 vCPU-minutes."]}}